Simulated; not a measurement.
{"series": "Core levels after adsorption of compounds of Hf on bare monoclinic HfO₂(001)", "what_changes": "the ligands", "about": "These values are gathered from the members' own records, and the series may have further members that aren't given here. A pair of members is compared in the methods that have both. The methods disagree on it if two put it in opposite orders, each by more than any stated margin, and it's otherwise too close to tell if one is within that margin. Signs are counted likewise. A percentage is null where the mean size is within the margin. Agreement between methods doesn't show that they're right.", "quantities": [{"quantity": "Hf 4f7/2 binding energy from the clean face's vacuum level, in eV", "methods_and_checks": ["Plane-wave PAW DFT in VASP 6.6.1, as the difference of total energies with and without a core hole, corrected on a surface for the hole's periodic images. Each functional takes the same structure, which r²SCAN+rVV10 in our DFT code relaxed, mostly from a learned potential's proposal. Each element's binding energies are tied to one measured line, so the functionals' agreement on their size shows little, and it's their changes between members that test them. The runs have a frozen core, and on our test molecules r²SCAN's 2p shifts of Al, Si, P and S were on average 6 to 7% larger than all-electron PySCF's, by up to 0.6 eV, and some metals' were off by as large a share or more. A small shift whose initial- and final-state parts nearly cancel can be off by a larger one. A member with unlike atoms of an element gives the sort that its note names. Unless the quantity names an element, that atom can be of another element from one member to the next, as the one that binds comes first. Outside metals each face has its own zero, its vacuum level, so a change of binding energy between faces includes that of their potentials, and spectra wouldn't show it as it stands. Members can differ in their site and coverage, and their own records have the known errors."], "members": [{"member": "HfCl4", "note": "4f7/2 of Hf in HfCl4, bonded to 4 Cl, and to 2 O of the surface; its own record has a doubt; its sort is unchecked against measurements", "r²SCAN": 22.41, "HSE06": 22.41, "PBEsol": 22.01}, {"member": "Hf(NMe2)4", "note": "4f7/2 of Hf in Hf(NMe2)4, bonded to 4 N, and to 2 O of the surface; its own record has a doubt; its sort is unchecked against measurements", "r²SCAN": 21.05, "HSE06": 21.02, "PBEsol": 20.76}, {"member": "HfCp(NMe2)3", "note": "4f7/2 of Hf in HfCp(NMe2)3, bonded to 3 N and 5 C, and to 2 O of the surface; its own record has a doubt; its sort is unchecked against measurements", "r²SCAN": 21.36, "HSE06": 21.3, "PBEsol": 21.05}], "agreement": {"margin": 0.1, "all methods": {"on_each_member's_sign": {"agree": 3, "disagree": 0}, "on_each_pair's_order": {"agree": 3, "disagree": 0}}, "HSE06 against r²SCAN": {"on_each_member's_sign": {"agree": 3, "disagree": 0}, "on_each_pair's_order": {"agree": 3, "disagree": 0}, "mean_difference": -0.03, "mean_absolute_difference_as_percent_of_the_mean_size": 0.1, "mean_absolute_difference_in_changes_between_members_as_percent_of_their_mean_size": 4.4}, "PBEsol against r²SCAN": {"on_each_member's_sign": {"agree": 3, "disagree": 0}, "on_each_pair's_order": {"agree": 3, "disagree": 0}, "mean_difference": -0.333, "mean_absolute_difference_as_percent_of_the_mean_size": 1.5, "mean_absolute_difference_in_changes_between_members_as_percent_of_their_mean_size": 8.1}}}, {"quantity": "shift of the named atom's line from the free molecule's, in eV", "methods_and_checks": ["Plane-wave PAW DFT in VASP 6.6.1, as the difference of total energies with and without a core hole, corrected on a surface for the hole's periodic images. Each functional takes the same structure, which r²SCAN+rVV10 in our DFT code relaxed, mostly from a learned potential's proposal. Each element's binding energies are tied to one measured line, so the functionals' agreement on their size shows little, and it's their changes between members that test them. The runs have a frozen core, and on our test molecules r²SCAN's 2p shifts of Al, Si, P and S were on average 6 to 7% larger than all-electron PySCF's, by up to 0.6 eV, and some metals' were off by as large a share or more. A small shift whose initial- and final-state parts nearly cancel can be off by a larger one. A member with unlike atoms of an element gives the sort that its note names. Unless the quantity names an element, that atom can be of another element from one member to the next, as the one that binds comes first. Outside metals each face has its own zero, its vacuum level, so a change of binding energy between faces includes that of their potentials, and spectra wouldn't show it as it stands. Members can differ in their site and coverage, and their own records have the known errors."], "members": [{"member": "HfCl4", "note": "4f7/2 of Hf in HfCl4, bonded to 4 Cl, and to 2 O of the surface; counted from free HfCl4's Hf bonded to 4 Cl; its own record has a doubt; its sort is unchecked against measurements", "r²SCAN": -1.86, "HSE06": -1.86, "PBEsol": -1.87}, {"member": "Hf(NMe2)4", "note": "4f7/2 of Hf in Hf(NMe2)4, bonded to 4 N, and to 2 O of the surface; counted from free Hf(NMe2)4's Hf bonded to 4 N; its own record has a doubt; its sort is unchecked against measurements", "r²SCAN": 0.85, "HSE06": 0.83, "PBEsol": 0.84}, {"member": "HfCp(NMe2)3", "note": "4f7/2 of Hf in HfCp(NMe2)3, bonded to 3 N and 5 C, and to 2 O of the surface; counted from free HfCp(NMe2)3's Hf bonded to 3 N and 5 C; its own record has a doubt; its sort is unchecked against measurements", "r²SCAN": 0.91, "HSE06": 0.91, "PBEsol": 0.88}], "agreement": {"margin": 0.1, "all methods": {"on_each_member's_sign": {"agree": 3, "disagree": 0}, "on_each_pair's_order": {"agree": 2, "disagree": 0, "too_close_to_tell": 1}}, "HSE06 against r²SCAN": {"on_each_member's_sign": {"agree": 3, "disagree": 0}, "on_each_pair's_order": {"agree": 2, "disagree": 0, "too_close_to_tell": 1}, "mean_difference": -0.00667, "mean_absolute_difference_as_percent_of_the_mean_size": 0.6, "mean_absolute_difference_in_changes_between_members_as_percent_of_their_mean_size": 0.7}, "PBEsol against r²SCAN": {"on_each_member's_sign": {"agree": 3, "disagree": 0}, "on_each_pair's_order": {"agree": 2, "disagree": 0, "too_close_to_tell": 1}, "mean_difference": -0.0167, "mean_absolute_difference_as_percent_of_the_mean_size": 1.4, "mean_absolute_difference_in_changes_between_members_as_percent_of_their_mean_size": 0.7}}}, {"quantity": "shift from the substrate's own line, of a surface atom that the species has changed, in eV", "methods_and_checks": ["Plane-wave PAW DFT in VASP 6.6.1, as the difference of total energies with and without a core hole, corrected on a surface for the hole's periodic images. Each functional takes the same structure, which r²SCAN+rVV10 in our DFT code relaxed, mostly from a learned potential's proposal. Each element's binding energies are tied to one measured line, so the functionals' agreement on their size shows little, and it's their changes between members that test them. The runs have a frozen core, and on our test molecules r²SCAN's 2p shifts of Al, Si, P and S were on average 6 to 7% larger than all-electron PySCF's, by up to 0.6 eV, and some metals' were off by as large a share or more. A small shift whose initial- and final-state parts nearly cancel can be off by a larger one. A member with unlike atoms of an element gives the sort that its note names. Unless the quantity names an element, that atom can be of another element from one member to the next, as the one that binds comes first. Outside metals each face has its own zero, its vacuum level, so a change of binding energy between faces includes that of their potentials, and spectra wouldn't show it as it stands. Members can differ in their site and coverage, and their own records have the known errors."], "members": [{"member": "HfCl4", "note": "4f7/2 of surface Hf bonded to 5 O, and to Cl of the species; its own record has a doubt; its sort is unchecked against measurements", "r²SCAN": 0.21, "HSE06": 0.23, "PBEsol": 0.21}, {"member": "Hf(NMe2)4", "note": "4f7/2 of surface Hf bonded to 5 O, and to N of the species; its own record has a doubt; its sort is unchecked against measurements", "r²SCAN": -0.35, "HSE06": -0.35, "PBEsol": -0.3}, {"member": "HfCp(NMe2)3", "note": "4f7/2 of surface Hf bonded to 4 O, and to N of the species; its own record has a doubt; its sort is unchecked against measurements. Its energy was slow to settle, probably as electrons drifted into a level that the hole pulls down, so every functional's value may include some or all of that transfer.", "HSE06": -0.07, "PBEsol": -0.09}]}, {"quantity": "N 1s binding energy from the clean face's vacuum level, in eV", "methods_and_checks": ["Plane-wave PAW DFT in VASP 6.6.1, as the difference of total energies with and without a core hole, corrected on a surface for the hole's periodic images. Each functional takes the same structure, which r²SCAN+rVV10 in our DFT code relaxed, mostly from a learned potential's proposal. Each element's binding energies are tied to one measured line, so the functionals' agreement on their size shows little, and it's their changes between members that test them. The runs have a frozen core, and on our test molecules r²SCAN's 2p shifts of Al, Si, P and S were on average 6 to 7% larger than all-electron PySCF's, by up to 0.6 eV, and some metals' were off by as large a share or more. A small shift whose initial- and final-state parts nearly cancel can be off by a larger one. A member with unlike atoms of an element gives the sort that its note names. Unless the quantity names an element, that atom can be of another element from one member to the next, as the one that binds comes first. Outside metals each face has its own zero, its vacuum level, so a change of binding energy between faces includes that of their potentials, and spectra wouldn't show it as it stands. Members can differ in their site and coverage, and their own records have the known errors."], "members": [{"member": "Hf(NMe2)4", "note": "1s of N in Hf(NMe2)4, bonded to 2 C and Hf, and to Hf of the surface; its own record has a doubt; its sort is unchecked against measurements", "r²SCAN": 403.18, "HSE06": 403.24, "PBEsol": 403.38}, {"member": "HfCp(NMe2)3", "note": "1s of N in HfCp(NMe2)3, bonded to 2 C and Hf, and to Hf of the surface; the mean of 1 at 403.20 and 1 at 403.59 in r²SCAN; its own record has a doubt; its sort is unchecked against measurements", "r²SCAN": 403.39, "HSE06": 403.48, "PBEsol": 403.56}], "agreement": {"margin": 0.1, "all methods": {"on_each_member's_sign": {"agree": 2, "disagree": 0}, "on_each_pair's_order": {"agree": 1, "disagree": 0}}, "HSE06 against r²SCAN": {"on_each_member's_sign": {"agree": 2, "disagree": 0}, "on_each_pair's_order": {"agree": 1, "disagree": 0}, "mean_difference": 0.075, "mean_absolute_difference_as_percent_of_the_mean_size": 0.0, "mean_absolute_difference_in_changes_between_members_as_percent_of_their_mean_size": 14.3}, "PBEsol against r²SCAN": {"on_each_member's_sign": {"agree": 2, "disagree": 0}, "on_each_pair's_order": {"agree": 1, "disagree": 0}, "mean_difference": 0.185, "mean_absolute_difference_as_percent_of_the_mean_size": 0.0, "mean_absolute_difference_in_changes_between_members_as_percent_of_their_mean_size": 14.3}}}, {"quantity": "C 1s binding energy from the clean face's vacuum level, in eV", "methods_and_checks": ["Plane-wave PAW DFT in VASP 6.6.1, as the difference of total energies with and without a core hole, corrected on a surface for the hole's periodic images. Each functional takes the same structure, which r²SCAN+rVV10 in our DFT code relaxed, mostly from a learned potential's proposal. Each element's binding energies are tied to one measured line, so the functionals' agreement on their size shows little, and it's their changes between members that test them. The runs have a frozen core, and on our test molecules r²SCAN's 2p shifts of Al, Si, P and S were on average 6 to 7% larger than all-electron PySCF's, by up to 0.6 eV, and some metals' were off by as large a share or more. A small shift whose initial- and final-state parts nearly cancel can be off by a larger one. A member with unlike atoms of an element gives the sort that its note names. Unless the quantity names an element, that atom can be of another element from one member to the next, as the one that binds comes first. Outside metals each face has its own zero, its vacuum level, so a change of binding energy between faces includes that of their potentials, and spectra wouldn't show it as it stands. Members can differ in their site and coverage, and their own records have the known errors."], "members": [{"member": "Hf(NMe2)4", "note": "1s of C in Hf(NMe2)4, bonded to 3 H and N; its own record has a doubt; its sort is unchecked against measurements", "r²SCAN": 290.38, "HSE06": 290.39, "PBEsol": 290.37}, {"member": "HfCp(NMe2)3", "note": "1s of C in HfCp(NMe2)3, bonded to 3 H and N; its own record has a doubt; its sort is unchecked against measurements", "r²SCAN": 290.5, "HSE06": 290.51, "PBEsol": 290.54}], "agreement": {"margin": 0.1, "all methods": {"on_each_member's_sign": {"agree": 2, "disagree": 0}, "on_each_pair's_order": {"agree": 1, "disagree": 0}}, "HSE06 against r²SCAN": {"on_each_member's_sign": {"agree": 2, "disagree": 0}, "on_each_pair's_order": {"agree": 1, "disagree": 0}, "mean_difference": 0.01, "mean_absolute_difference_as_percent_of_the_mean_size": 0.0, "mean_absolute_difference_in_changes_between_members_as_percent_of_their_mean_size": 0.0}, "PBEsol against r²SCAN": {"on_each_member's_sign": {"agree": 2, "disagree": 0}, "on_each_pair's_order": {"agree": 1, "disagree": 0}, "mean_difference": 0.015, "mean_absolute_difference_as_percent_of_the_mean_size": 0.0, "mean_absolute_difference_in_changes_between_members_as_percent_of_their_mean_size": 41.7}}}]}